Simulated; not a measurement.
{"property": "capture of carriers at a defect's level", "host": "4H-SiC", "formula": "SiC", "space_group": "P6_3mc", "defect": "Pd on a site of Si", "symbol": "Pd_Si", "level": "(-1/-2)", "lies_on": "the hexagonal site of Si", "series": ["Capture at the levels of Pd_Si in 4H-SiC", "Capture at the (-1/-2) level of Pd_Si in 4H-SiC, alone and with a neighbouring defect", "Capture at the (-1/-2) level of defects on a site of Si in 4H-SiC", "Capture at the (-1/-2) level of Pd on a group-IV site, in several hosts"], "method": "Every value is calculated by DFT, and not measured, in our plane-wave PAW DFT code. Each is under its method's name: the screened hybrid HSE06; DD-r²SCAN, which is r²SCAN with a share of 1/ε∞ = 0.151 of unscreened exact exchange; the middle-range hybrid HISS; or plain r²SCAN, whose gap is too narrow. The cell has 160 sites, on r²SCAN's lattice, with a shifted 2×2×2 k-mesh and smooth cutoffs centred on 390 eV (HSE06, DD-r²SCAN, HISS and r²SCAN). Each charge's start came from a search of many sites, shapes and spins in r²SCAN and HSE06. HSE06 relaxed those starts. To find two states that a downhill path joins, one charge's structure is then given the other charge and relaxed. Each method relaxed both states at those spins, and followed each along the line through the minima, with closed shells kept unpolarised. Lower electronic states were searched for at both minima's structures, and not at the other points. The points take a looser SCF tolerance than the default, which moved a test's energy by under 0.2 meV. Where the carrier leaves its orbital on the defect, the difference of the two curves is extended as a straight line. Levels have Kumagai and Oba's correction (Phys. Rev. B 89, 195205), and count from that method's own band edges. The ions beyond the cell are added, as a second vibration that a point charge displaces, to the relaxation energies, Huang–Rhys factors, light, barriers and cross-sections. Cross-sections follow Alkauskas, Yan and Van de Walle (Phys. Rev. B 90, 075202), on each method's anharmonic curves. All take HSE06's electron–phonon coupling with the bands within 26 meV of the edge, uncorrected for the cell's charge, and a point charge's Sommerfeld factor at HSE06's harmonic mean mass. That analysis is by our own code. There is no spin–orbit coupling, dispersion term, vibrational entropy or narrowing of the gap by vibrations.", "lab_check": {"result": "This kind missed most of the marks that were set before it was compared with measurements. Only its levels passed. The figures are HSE06's, mostly for Si, Ge and GaN, and no gate oxide or silicon nitride was checked.", "levels": "Passed in HSE06 and DD-r²SCAN, and missed in the other two. 55 of 57 were found, and missed by 0.13 eV on average (10% of the gap), and by up to 0.67. DD-r²SCAN's missed by 0.13, HISS's by 0.18 and r²SCAN's by 0.28. Differences within a host missed by 0.14 eV, which is 90% of their mean size, though those over 0.2 eV had the right sign in 93% of pairs. The only three in oxides (Ga₂O₃ and ZnO) were all about 0.4 eV too shallow (34 to 71% of their depth). HSE06's gaps of GaN and AlN are 8% too narrow, and the other hybrids' 5 to 16% too wide. Oxides' gaps may be further off.", "relaxation_energies": "Missed. 20 were too large by 0.17 eV on average (53% of the measured mean), as an offset and not a factor, and the other hybrids' were larger still. In GaN about 0.07 eV of that comes from how the measured ones are defined. Changes within a host were good to 28%, and those over 0.1 eV had the right sign in 96% of pairs. Ten phonon energies were 37% too low, largely as they leave out the ions beyond the cell.", "light": "Missed. All 16 energies were too low, by 0.45 eV on average (17%; DD-r²SCAN's missed by 12% and HISS's by 11%) and by up to 1.3 in ZnO, though changes over 0.2 eV within a host all had the right sign. Ten widths in GaN were within 11% on average, but their order was unreliable.", "cross_sections": "Missed badly. 30 of 44 got a value. The 16 that release under three times their relaxation energy were off by a median factor of 10, and by up to 10⁵. The other 14 were off by a median factor of about 6,000, and by up to 10¹⁰ or more, nearly all too low, as were all 7 at attractive centres.", "barriers": "Missed. The cross-sections' own had a value for only 11, which missed by 0.02 eV on average, or as much as their size. Of the 16 classical barriers on the curves, 8 were under 0.1 eV, and the rest were 0.12 to 2.3 eV. So a high barrier or a small cross-section here doesn't show that the real capture is slow."}, "known_error": "A random sample, of 69 levels of 25 defects, was repeated in HSE06 in a cell about twice as large, at one k-point. In gaps over 2 eV the levels moved by 0.3% of the gap on average, the relaxation energies by 1.5% of their mean and the barriers by 5% of theirs. In narrower gaps those were 1.3%, 7% and 27%, the last mostly in a few cases. Cross-sections typically moved under twofold, but at worst by over 10⁵ (in Ge). By the later, fuller set of those repeats, about one in nine distances between the minima, and one in seven Huang–Rhys factors, moved by 10% or more. Searching 26 crossings in all coordinates changed their barriers by about 20% of their mean, and lowered 5 by over 0.1 eV. In a small cell, VASP's HSE06 repeated 172 sums of the two relaxation energies to 0.3% of their mean in the wider gaps, and to 0.5% in the narrower. In one more it ended in another electronic state, and was 55% higher. A barrier that rests on an extended curve is rough. Searching 47 defects again, with three times the random moves, found a state that was over 0.1 eV lower at 5 of their 154 stable charges (3%), all in oxides.", "definitions": "Q is the mass-weighted distance along the straight line from the higher charge's minimum (x = 0) to the lower's (x = 1). A charge's relaxation energy is its energy at the other's structure above its own minimum. Its phonon energy is from the cell's curvature along Q about that minimum, and its Huang–Rhys factor counts the phonons in its relaxation. A barrier on the curves is the least classical energy at which the two states meet, with the carrier at its band's edge. Tunnelling or a crossing off the line can make a real activation energy far lower, and a repulsive centre's field adds to it. Marcus's is (released − λ)²/4λ, for the mean relaxation energy λ, where the two are within twofold. A capture is inverted if it releases more than the final charge's relaxation energy. Light's energies are vertical ones, between the level and that band's edge. They're given where they lie in the gap and both charges keep the carrier on the defect, and don't show that it glows. A width is at half height, for a Gaussian. It takes one vibration along the line for all those in the cell, and so is narrower than they would give wherever soft and stiff ones both take part. A cross-section is for direct capture by many phonons alone, into one final structure, and is the coefficient over √(3kT/m), with the density-of-states mass. It leaves out capture through excited or hydrogen-like states, other vibrations, Auger capture and light, so a real one can be far larger. The carrier is taken to be in its band, though many oxides trap holes by themselves. A host's atom between the sites, with an empty site beside it, has sometimes just swung aside by about 1 Å, with its bonds whole. A small v is a vacancy.", "band_gap_eV": {"HSE06": 3.14, "DD-r²SCAN": 3.5, "HISS": 3.68, "r²SCAN": 2.61}, "level_above_valence_band_eV": {"HSE06": 2.54, "DD-r²SCAN": 2.73, "HISS": 2.85, "r²SCAN": 2.22}, "distance_between_the_minima_u½Å": {"HSE06": 0.68, "DD-r²SCAN": 0.65, "HISS": 0.67, "r²SCAN": 0.6}, "longest_move_of_an_atom_Å": {"HSE06": 0.08, "DD-r²SCAN": 0.08, "HISS": 0.08, "r²SCAN": 0.07}, "part_of_each_relaxation_energy_from_ions_beyond_the_cell_eV": 0.09, "states": [{"charge": -1, "net_spin_μB": 3, "structure_in_HSE06": "One Pd lies on a 4-fold site of Si, with 4 C at 2.08 to 2.09 Å.", "relaxation_energy_eV": {"HSE06": 0.26, "DD-r²SCAN": 0.26, "HISS": 0.29, "r²SCAN": 0.24}, "phonon_energy_meV": {"HSE06": 56, "DD-r²SCAN": 59, "HISS": 61, "r²SCAN": 58}, "Huang_Rhys_factor": {"HSE06": 3.8, "DD-r²SCAN": 3.7, "HISS": 4.0, "r²SCAN": 3.3}}, {"charge": -2, "net_spin_μB": 2, "structure_in_HSE06": "One Pd lies on a 4-fold site of Si, with 4 C at 2.09 to 2.14 Å.", "relaxation_energy_eV": {"HSE06": 0.26, "DD-r²SCAN": 0.27, "HISS": 0.29, "r²SCAN": 0.24}, "phonon_energy_meV": {"HSE06": 57, "DD-r²SCAN": 60, "HISS": 62, "r²SCAN": 59}, "Huang_Rhys_factor": {"HSE06": 3.8, "DD-r²SCAN": 3.7, "HISS": 4.0, "r²SCAN": 3.3}}], "electron_capture": {"reaction": "Pd_Si(-1) + e⁻ → Pd_Si(-2)", "centre": "repulsive", "energy_released_eV": {"HSE06": 0.6, "DD-r²SCAN": 0.77, "HISS": 0.83, "r²SCAN": 0.38}, "barrier_rests_on_an_extended_curve_in": "HSE06, DD-r²SCAN, HISS and r²SCAN", "barrier_on_the_curves_eV": {"r²SCAN": 0.02}, "Marcus's_barrier_eV": {"HSE06": 0.11, "DD-r²SCAN": 0.24, "HISS": 0.26, "r²SCAN": 0.02}, "emitted_light_eV": {"HSE06": 0.33, "DD-r²SCAN": 0.5, "HISS": 0.54, "r²SCAN": 0.14}, "its_width_at_0_K_eV": {"DD-r²SCAN": 0.34, "HISS": 0.36}, "absorbed_light_that_frees_the_carrier_eV": {"HSE06": 0.86, "DD-r²SCAN": 1.03, "HISS": 1.12, "r²SCAN": 0.62}, "direct_multiphonon_cross_section_at_300_K_cm²": {"HSE06": 9.8e-18, "DD-r²SCAN": 1.7e-18, "HISS": 1.4e-18, "r²SCAN": 2.7e-17}, "its_range_among_the_hybrids_in_decades": 0.8, "in_HSE06": {"coupling_eV_per_u½Å": 0.054, "coupling_taken_at": "Pd_Si(-2)", "Sommerfeld_factor_at_300_K": 0.014, "coefficient_at_300_K_cm³_per_s": 1.9e-10, "cross_section_cm²": {"150 K": 2.4e-18, "450 K": 2.1e-17}, "its_activation_energy_near_300_K_eV": 0.05}}, "hole_capture": {"reaction": "Pd_Si(-2) + h⁺ → Pd_Si(-1)", "centre": "attractive", "energy_released_eV": {"HSE06": 2.54, "DD-r²SCAN": 2.73, "HISS": 2.85, "r²SCAN": 2.22}, "barrier_on_the_curves_eV": {"HSE06": "over 2.5", "DD-r²SCAN": "over 2.5", "HISS": "over 2.5", "r²SCAN": "over 2.5"}, "Marcus's_barrier_eV": {"HSE06": "over 2.5", "DD-r²SCAN": "over 2.5", "HISS": "over 2.5", "r²SCAN": "over 2.5"}, "emitted_light_eV": {"HSE06": 2.28, "DD-r²SCAN": 2.47, "HISS": 2.56, "r²SCAN": 1.98}, "its_width_at_0_K_eV": {"HSE06": 0.34, "DD-r²SCAN": 0.34, "HISS": 0.35, "r²SCAN": 0.33}, "absorbed_light_that_frees_the_carrier_eV": {"HSE06": 2.81, "DD-r²SCAN": 3.0, "HISS": 3.14, "r²SCAN": 2.46}, "doubts_on_the_cross_section": "In HSE06 the capture releases over three times its relaxation energy, where one vibration gives far too little, and other routes usually take over. The coupling along the line is very weak, as it is where symmetry forbids it, so other vibrations, or a band just past the edge, may carry the capture. An attractive centre often captures much faster through its hydrogen-like states.", "direct_multiphonon_cross_section_at_300_K_cm²": {"HSE06": "under 1e-24", "DD-r²SCAN": "under 1e-24", "HISS": "under 1e-24", "r²SCAN": "under 1e-24"}, "in_HSE06": {"coupling_eV_per_u½Å": 0.0012, "coupling_taken_at": "Pd_Si(-1)", "Sommerfeld_factor_at_300_K": 27.0}}, "agreement_between_methods": {"the_level_lies": {"in the gap's upper half": "HSE06, DD-r²SCAN, HISS and r²SCAN"}, "the_lower_barrier_on_the_curves_is": {"the electron's": "HSE06, DD-r²SCAN, HISS and r²SCAN"}, "the_electron's_capture_is": {"inverted": "HSE06, DD-r²SCAN, HISS and r²SCAN"}, "the_hole's_capture_is": {"inverted": "HSE06, DD-r²SCAN, HISS and r²SCAN"}, "range_of_λ_among_the_hybrids_as_percent_of_its_mean": 9}, "atoms_in_HSE06": {"orbital_that_takes_the_carrier": "By Löwdin's projections at x = 0.5 and one k-point, which can make like atoms differ, it has 30% on Pd1 (mostly d) and 30% on C4 (mostly p), and 4% on the half of the atoms that is furthest from the defect.", "bonds_and_near_distances_that_change_most_Å_from_-1_to_-2": ["C4–Pd1 2.092 → 2.139", "C4–Si5 1.837 → 1.797", "Si3–C4 1.837 → 1.799", "C4–Si4 1.837 → 1.799", "Si2–C1 1.840 → 1.810", "Si1–C3 1.840 → 1.811"], "columns": "atom | place at x = 0, in Å from the defect's middle | move to x = 1, in Å | moments at x = 0 and 1, in μB | Bader charges likewise", "nearest_atoms": ["Pd1 | 0.00 0.00 0.00 | 0.00 0.00 0.03 | 1.03 0.78 | 0.32 0.23", "C1 | 0.00 1.96 -0.69 | 0.00 -0.01 -0.03 | 0.24 0.18 | -2.42 -2.50", "C2 | 1.70 -0.98 -0.69 | -0.01 0.00 -0.02 | 0.24 0.18 | -2.42 -2.49", "C3 | -1.70 -0.98 -0.69 | 0.01 0.00 -0.03 | 0.24 0.17 | -2.42 -2.50", "C4 | 0.00 0.00 2.09 | 0.00 0.00 0.08 | 0.23 0.03 | -2.42 -2.67", "Si1 | -1.55 -0.89 -2.52 | 0.01 0.01 0.01 | 0.04 0.02 | 2.87 2.88", "Si2 | 0.00 1.79 -2.52 | 0.00 -0.01 0.01 | 0.04 0.02 | 2.87 2.88", "Si3 | -1.54 -0.89 2.54 | 0.02 0.01 0.01 | 0.04 0.02 | 2.87 2.87", "Si4 | 0.00 1.78 2.54 | 0.00 -0.03 0.01 | 0.04 0.02 | 2.87 2.88", "Si5 | 1.54 -0.89 2.54 | -0.02 0.01 0.01 | 0.04 0.01 | 2.87 2.88"]}, "curves_in_HSE06": {"columns": "x | Q in u½Å | the cell's energy in eV above its own minimum, of Pd_Si(-1) | of Pd_Si(-2). Brackets mark a point that the curve leaves out, as one charge's electrons are changing their state there or before it, and a dash one that wasn't obtained.", "points": ["-3.98 | -2.70 | 2.590 | –", "-2.90 | -1.96 | 1.393 | –", "-1.88 | -1.28 | 0.595 | –", "-0.90 | -0.61 | 0.138 | (0.538)", "0.00 | 0.00 | 0.000 | 0.174", "0.25 | 0.17 | 0.011 | 0.098", "0.50 | 0.34 | 0.043 | 0.044", "0.75 | 0.51 | 0.097 | 0.011", "1.00 | 0.68 | 0.173 | 0.000", "1.89 | 1.28 | 0.623 | 0.143", "2.82 | 1.91 | 1.398 | 0.604", "3.76 | 2.55 | 2.494 | 1.403", "4.75 | 3.22 | 3.975 | 2.601"]}, "host_crystal": {"primitive_cell_Å": ["3.0779 0.0000 0.0000", "-1.5390 2.6655 0.0000", "0.0000 0.0000 10.0772"], "supercell_matrix": [[0, 4, 0], [2, -1, -1], [-5, -2, 0]], "nearest_image_Å": 12.3, "means_over_directions_in_r²SCAN": {"optical_permittivity": 6.64, "static_permittivity": 10.0, "mean_longitudinal_optical_phonon_meV": 121}, "masses_of_one_band_and_valley_in_HSE06": {"electron": {"density_of_states": 0.35, "harmonic_mean": 0.34}, "hole": {"density_of_states": 1.6, "harmonic_mean": 0.68}}}, "run_times": ["HSE06 relaxation and search for lower electronic states in our DFT code, 3 runs (160 atoms): 20 to 35 s each on one H200.", "HSE06 in our DFT code: both charges' relaxations, the points of both curves, and the searches for lower electronic states (160 atoms): 198 s on one H200.", "HSE06 relaxation of the perfect supercell, and band edges in the primitive cell, in our DFT code (160 atoms): 12 s on one H200.", "HSE06 electron–phonon couplings with the band edges in our DFT code (160 atoms): 110 s on one H200.", "DD-r²SCAN in our DFT code: both charges' relaxations, the points of both curves, and the searches for lower electronic states (160 atoms): 224 s on one H200.", "DD-r²SCAN relaxation of the perfect supercell, and band edges in the primitive cell, in our DFT code (160 atoms): 15 s on one H100.", "HISS in our DFT code: both charges' relaxations, the points of both curves, and the searches for lower electronic states (160 atoms): 250 s on one H200.", "HISS relaxation of the perfect supercell, and band edges in the primitive cell, in our DFT code (160 atoms): 33 s on one H200.", "r²SCAN in our DFT code: both charges' relaxations, the points of both curves, and the searches for lower electronic states (160 atoms): 848 s on 32 vCPUs (Intel Xeon).", "r²SCAN relaxation of the perfect supercell, and band edges in the primitive cell, in our DFT code (160 atoms): 17 s on 32 vCPUs (AMD EPYC)."]}